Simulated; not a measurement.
{"formula": "Na2Cu3O4", "space_group": "C2/m", "property": "refractive index and optical absorption", "method": {"name": "r²SCAN by independent particles, moved to HSE06's gap, without excitons, local fields, phonons or spin–orbit coupling", "program": "dft", "known_error": "We have no test on magnets, and in our tests on 54 other crystals with direct gaps over 1.2 eV, it missed the refractive index measured below the gap by 3% on average."}, "notes": ["The onsets share the error of HSE06's gap. In our tests on nine magnetic oxides of copper, HSE06's gap was always wider than the measured one, by 1.4 eV on average.", "The remaining notes are on the crystal's structure and ground state.", "r²SCAN binds monovalent Cu in oxides too weakly against divalent Cu and the metal, by about 0.1 eV for each Cu atom in our test against measurement. So it makes Cu₂O unstable against CuO and Cu, though the real one is stable.", "r²SCAN can choose the wrong magnetic order, or give one to a crystal that really has none."], "caution": "Some of these results are doubtful; see the notes after them.", "values": {"refractive_index_at_long_wavelengths": 2.18, "electronic_permittivity": 4.76, "refractive_index_at_589_nm": 2.32, "refractive_index_at_589_nm_by_polarisation": {"nearly perpendicular to the bc plane": 2.05, "along b": 2.25, "at 5° from c": 2.62}, "birefringence_at_long_wavelengths": 0.417, "birefringence_at_589_nm": 0.568, "abbe_number": 9.4, "onset_of_direct_absorption_at_1_per_μm_eV": 2.91, "onset_above_band_gap_eV": 0.17, "onset_of_direct_absorption_at_10_per_μm_eV": 3.39, "direct_absorption_at_589_nm_per_μm": 0, "efficiency_of_an_ideal_solar_cell_0.5_μm_thick_by_direct_absorption_percent": 4.9}, "structure": {"cell": {"a": 13.39, "b": 2.916, "c": 5.322, "beta": 108.92}, "sites": [["Na", "4i", 0.2975, 0, 0.8035], ["Cu", "2a", 0, 0, 0], ["Cu", "4i", 0.3997, 0, 0.3981], ["O", "4i", 0.1058, 0, 0.3626], ["O", "4i", 0.1195, 0, 0.8588]], "relaxed_in": "r²SCAN", "starting_structure": "a calculated one from the Materials Project"}, "ground_state": {"method": "r²SCAN", "program": "dft", "energy_above_hull_meV_per_atom": 39, "magnetic_order": "antiferromagnetic"}, "notes_on_the_results": {"notes": ["Every transition is moved up by 2.06 eV, which makes the least direct gap 2.83 eV, as in HSE06. The band gap in HSE06 is 2.75 eV, and without phonons nothing is absorbed between the two.", "The transition across r²SCAN's least direct gap is forbidden or nearly so: its Kane energy 2|p|²/m is under 0.01 eV. No transition at that point up to 3.0 eV higher has a mean Kane energy of 1 eV.", "Some polarisation reaches 1 per μm at 2.85 eV, and at 3.24 eV all of them do, a spread of 0.39 eV. The first polarisation lies along b and the last at 7° from a, 90° apart.", "Up to 10 eV, the mean ε₂, smoothed by 0.1 eV, has peaks of 6.8 at 3.7 eV, 6.1 at 5.1 eV and 5.1 at 8.2 eV.", "Sunlight (AM1.5G) offers 3.5 mA/cm² above the band gap of 2.75 eV, of which a film 500 nm thick on a mirror, with no reflection at its front, absorbs 2.2 by direct transitions. With only the radiative loss of a perfect absorber with that gap, a film's efficiency would be 4.9%. That is as uncertain as the absorption near the edge.", "The shift exceeds the gap that it corrects, so the strength of the absorption near the edge is uncertain. Where that absorption is strong, the index is uncertain too, even at long wavelengths. In a magnet one shift for all transitions is crude, and those within an ion's own shell, which colour many such crystals, are missing.", "The remaining notes are on the crystal's structure and ground state.", "The crystal's relaxation began in space group Immm with 9 atoms in the primitive cell, and didn't keep that symmetry.", "Without a U, the gap in r²SCAN of a compound with moments on an open d shell can be several times too narrow."]}, "run_times": {"this_property": ["HSE06 single point with band energies (18 atoms, 48 k-points, bands at 5 k-points, spin-polarised): 22 s on 16 vCPUs (AMD EPYC).", "r²SCAN single point with independent-particle optics (18 atoms, 240 k-points, 120-point k-mesh for the optics, 146 bands, k·p interpolation between the k-points, spin-polarised): 28 s on 16 vCPUs (AMD EPYC).", "r²SCAN single point with independent-particle optics (18 atoms, 240 k-points, 1 k-point for the optics, 23 empty bands, spin-polarised): 76 s on 16 vCPUs (Intel Xeon).", "Together these used 34 vCPU-minutes."]}}